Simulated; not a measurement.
{"formula": "MoFe4Al3", "space_group": "P4/mmm", "property": "Bader charges", "method": {"name": "r²SCAN, with Bader's analysis of the density", "program": "our DFT code", "known_error": "In our tests on over 100 crystals, our DFT code's and VASP's mean charges of an element differed by 0.01 e in the median, and by about 0.3 e at most, in perchlorates, where our DFT code's match a calculation with all the electrons."}, "notes": ["Sites are numbered by element in the order of the structure's list, and are given only where an element's atoms differ by 0.05 e or more.", "A Bader charge is not an oxidation state: in a salt it's usually smaller, and in an alloy it also counts how the atoms share the space.", "Our own script averages the atoms' charges, and gives any maximum of the density on a bond between two like atoms of a non-metal or metalloid to those atoms.", "Electrons between the atoms, as in an electride, count as an atom's unless the density has a maximum there.", "The remaining notes are on the crystal's structure and ground state.", "r²SCAN puts the magnetic metals Cr, Fe and Co too low in energy beside many of their compounds, so one that has been made can seem unstable, most of all where that element is among its competing phases.", "r²SCAN can give a metal moments that are too large, or that the real one lacks, and can choose the wrong order."], "caution": "The crystal's structure or ground state is in some doubt; see the notes after the results.", "structure": {"cell": {"a": 4.247, "c": 5.689}, "sites": [["Mo", "1a", 0, 0, 0], ["Fe", "4i", 0, 0.5, 0.2553], ["Al", "1b", 0, 0, 0.5], ["Al", "1c", 0.5, 0.5, 0], ["Al", "1d", 0.5, 0.5, 0.5]], "relaxed_in": "r²SCAN", "starting_structure": "a calculated one from the Alexandria database"}, "values": {"mean_charges_e": {"Mo": 0.02, "Fe": -1.07, "Al": 1.42}, "charges_of_unlike_sites_e": {"Al1": 1.45, "Al2": 1.39, "Al3": 1.44}, "mean_basin_volumes_Å3": {"Mo": 15.8, "Fe": 16.0, "Al": 7.6}}, "ground_state": {"method": "r²SCAN", "program": "our DFT code", "energy_above_hull_meV_per_atom": 105, "magnetic_order": "antiferromagnetic"}, "notes_on_the_results": {"notes": ["The remaining notes are on the crystal's structure and ground state.", "In its magnetic order, a distortion strains the crystal by up to 0.9%, which is averaged out in the structure that is given."]}, "run_times": {"this_property": ["Our DFT code, r²SCAN single point with Bader charges (16 atoms, 432 k-points, spin-polarised): 78 s on 16 vCPUs (AMD EPYC)."]}}